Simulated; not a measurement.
{"formula": "Zr3Mn7Fe2", "space_group": "R-3m", "property": "plasma frequency and Fermi velocity", "method": {"name": "r²SCAN", "program": "The DFT code and BoltzTraP2 26.3.1", "known_error": "In our tests on 28 metals, its plasma frequencies missed the measured ones by 13% in the median and were mostly too high, most of all in the magnets Fe and FeSn, at 1.7 and 2.6 times the measured."}, "notes": ["BoltzTraP2 interpolated the bands from 775 irreducible k-points. The sums over the Fermi surface are at 300 K, without spin–orbit coupling, averaged over magnetic domains. The plasma frequency is Drude's, unscreened. All electrons are taken to have one mean free path λ, which isn't calculated. Correlations that make electrons heavier are left out.", "These are the figures of the magnetic order that is given, and can change much with that order.", "The remaining notes are on the crystal's structure and ground state.", "r²SCAN puts the magnetic metals Cr, Fe and Co too low in energy beside many of their compounds, so one that has been made can seem unstable, most of all where that element is among its competing phases.", "A non-collinear magnetic order, of which none was calculated, may be lower.", "r²SCAN can give a metal moments that are too large, or that the real one lacks, and can choose the wrong order.", "r²SCAN's large moments on Mn made several metals' volumes over 5% too large in our tests."], "caution": "The crystal's structure or ground state is in some doubt; see the notes after the results.", "values": {"plasma_frequency_eV": 2.42, "rms_fermi_velocity_1e5_m_per_s": 2.06, "resistivity_times_mean_free_path_1e-16_ohm_m2": 19.5, "lowest_plasma_frequency_eV": 2.23, "highest_plasma_frequency_eV": 2.51, "resistivity_times_mean_free_path_along_best_axis_1e-16_ohm_m2": 18.5, "resistivity_times_mean_free_path_along_worst_axis_1e-16_ohm_m2": 21.9, "spin_polarisation_of_current_percent": 18}, "structure": {"cell": {"a": 5.072, "c": 24.721}, "sites": [["Zr", "3a", 0, 0, 0], ["Zr", "6c", 0, 0, 0.1431], ["Mn", "3b", 0, 0, 0.5], ["Mn", "18h", 0.1652, 0.8348, 0.2534], ["Fe", "6c", 0, 0, 0.3338]], "relaxed_in": "r²SCAN", "starting_structure": "a calculated one from the Alexandria database"}, "ground_state": {"method": "r²SCAN", "program": "dft", "energy_above_hull_meV_per_atom": 115, "magnetic_order": "ferrimagnetic"}, "notes_on_the_results": {"notes": ["The plasma frequency is 2.51 eV in the ab plane and 2.23 along c, with a root mean square of 2.42.", "The resistivity times λ is 18.5 × 10⁻¹⁶ Ω m² in the ab plane and 21.9 along c, with a harmonic mean of 19.5.", "The mean plasma frequency is 1.86 eV for the majority spin and 1.55 eV for the minority spin, which add in squares. In these sums the two spins have 0.35 and 0.45 states per eV and atom, with root-mean-square velocities of 2.40 and 1.76 × 10⁵ m/s. With one relaxation time, the current's spin polarisation is 18%, in favour of the majority spin.", "The remaining notes are on the crystal's structure and ground state.", "In its magnetic order, a distortion strains the crystal by up to 2.9% and shifts atoms by up to 0.07 Å, which is averaged out in the structure that is given."]}, "run_times": {"this_property": ["r²SCAN single point with band energies, 6 runs (12 atoms, 500 k-points, spin-polarised): from 35 s (bands at 115 k-points) to 56 s (bands at 320 k-points) on 16 vCPUs (AMD EPYC), summing to 4.8 min.", "BoltzTraP2, band interpolation and Boltzmann transport, 3 runs (12 atoms): from 6 s (17 bands, 115 irreducible k-points) to 9 s (18 bands, 775 irreducible k-points) on 4 vCPUs (AMD EPYC), summing to 24 s.", "Together these used 79 vCPU-minutes."]}}